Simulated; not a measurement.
{"formula": "LuPbH", "space_group": "P-6m2", "property": "optical response and colour of a metal", "method": {"name": "r²SCAN", "program": "dft", "known_error": "In our tests on 21 metals, its reflectance near 633 nm missed the measured one by 4 percentage points in the median, but by 19 to 28 in copper, TiN and AuAl₂, and in an earlier test by 38 in VN."}, "notes": ["The spectrum is that of independent particles, without local fields or spin–orbit coupling. The free electrons' damping isn't calculated, but taken as 0.1 eV. The transitions between bands are smeared by 0.1 eV, and their lifetimes, which would smooth peaks and dips, are left out.", "A reflectance is a flat surface's at normal incidence, and the colour is that of its mirror reflection in daylight. They and ε are means over polarisations. The film is free-standing and has that mean ε, and the sunlight is AM1.5G. The sphere is far smaller than the wavelength, and a value for a range is a mean over photon energy. The dip is the lowest clear local minimum from 390 to 750 nm, and its place is only rough.", "The lowest plasmon is taken as the first energy at which ε₁ rises through zero with an ε₂ under 2, or under 5 if that zero is sharp. The strongest peak of energy loss can lie far higher. Over 8 eV ε₁ often grazes zero, so the plasmon can be many eV wide, and another zero could have counted. Its energy hasn't been tested against measurement."], "structure": {"cell": {"a": 3.576, "c": 5.066}, "sites": [["Lu", "1a", 0, 0, 0], ["Pb", "1d", "1/3", "2/3", 0.5], ["H", "1e", "2/3", "1/3", 0]], "relaxed_in": "r²SCAN", "starting_structure": "a calculated one from the Open Quantum Materials Database"}, "values": {"unscreened_plasma_energy_of_free_electrons_eV": 5.5, "least_unscreened_plasma_energy_over_polarisations_eV": 2.56, "polarisation_of_plasmon_and_onset": "across c", "lowest_plasmon_eV": 9.28, "interband_onset_eV": 1.14, "reflectance_percent": {"450 nm": 55, "550 nm": 51, "633 nm": 46, "650 nm": 44}, "permittivity_at_633_nm": {"ε1": 13, "ε2": 17}, "dip_in_reflectance": {"wavelength_nm": 700, "reflectance_percent": 41}, "interband_ε2": {"0.5 eV": 0.0, "0.75 eV": 0.0, "1 eV": 0.03, "1.25 eV": 2.5, "1.5 eV": 9.4, "2 eV": 18, "3 eV": 20, "5 eV": 6.2}, "colour_CIELAB": {"L*": 77, "a*": -2, "b*": -4, "C*": 4}, "sunlight_absorbed_by_an_opaque_piece_percent": 46, "daylight_through_a_10_nm_film_percent": 22, "width_of_hyperbolic_range_eV": 0.63, "absorption_of_a_small_sphere_in_water_um2_per_um3": {"400 to 700 nm": 12, "700 to 1350 nm": 7.6}, "mean_interband_ε2_from_800_to_2500_nm": 2.0}, "ground_state": {"method": "r²SCAN", "program": "dft", "energy_above_hull_meV_per_atom": 0, "magnetic_order": "none"}, "notes_on_the_results": {"notes": ["The free electrons' plasma energy is 5.50 eV (6.5 across c and 2.6 along c). The plasmon is given for light polarised across c, where the crystal conducts best. That polarisation's ε₁ first rises through zero at 1.40 eV, but with an ε₂ of 7.9 that is too damped to count as a plasmon. The lowest zero that is sharp, or has little loss, is the plasmon at 9.28 eV. By axis, the lowest plasmons are: none under 8 eV (a zero at 1.40 eV is too damped) across c and 0.57 eV along c.", "Up to 8 eV, the mean ε₂ of the transitions between bands has local peaks of 20 at 2.4 eV, 20 at 3.0 eV and 8.5 at 5.7 eV. For light polarised across c, the ε₂ of the transitions between bands first reaches 1 at 1.14 eV. A clear window, in which it stays under 1 just above the plasmon, is looked for only where the plasmon lies under 5 eV.", "Between 0.5 and 5 eV, a small sphere of it in water absorbs with its most prominent peak at 4.71 eV, where its cross-section for each volume is 79 μm² per μm³ and ε is −1.8 + 5.5i for the polarisation that absorbs most. The sphere's plasmon needs ε₁ near −3.5 and a small ε₂.", "From 0.62 eV to 1.25 eV the crystal is hyperbolic: ε₁ is negative for one polarisation and positive for another, and in both larger in size than ε₂. The loss matters least at 0.88 eV, where ε is −38 + 6.1i across c and 13 + 0.95i along c. Its lower end is set by the positive ε₁, and just beyond it ε is 2.3 + 2.8i along c. Its upper end is set by the negative ε₁, and just beyond it ε is −5.4 + 5.5i across c."]}, "run_times": {"this_property": ["r²SCAN single point with independent-particle optics (3 atoms, 1,296 k-points, 44 bands, k·p interpolation between the k-points): 52 s on 4 vCPUs (Intel Xeon)."]}}